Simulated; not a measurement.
{"formula": "SrCaZnSbAs", "space_group": "Cmc2_1", "property": "relaxed structure and formation energy", "method": {"name": "r²SCAN+rVV10", "program": "dft"}, "notes": ["A learned potential took the relaxation's first steps, and DFT finished it. No distortion of lower symmetry was looked for, except any that an order of spins or orbitals brings, so the crystal may be unstable against one.", "The values with spin–orbit coupling rest on a further run, with no atom moved. All the others leave it out.", "The hull is built from a list of measured and predicted phases of these elements, in the same method. Most of those were relaxed by a learned potential and then loosely by DFT, which in a few left the potential's cell as it was.", "Our list of phases has no other structure of this formula, so none was compared.", "Without spin–orbit coupling, a narrow gap in r²SCAN+rVV10 of a compound of Sb, Te, Hg or Tl can be too wide as well as too narrow.", "With spin–orbit coupling a gap in r²SCAN+rVV10 is usually too narrow, so it needn't be nearer the real one than the gap without."], "caution": "Some of these results are doubtful; see the notes after them.", "structure": {"cell": {"a": 4.376, "b": 16.015, "c": 7.867}, "sites": [["Sr", "4a", 0, 0.0389, 0], ["Ca", "4a", 0, 0.2174, 0.3626], ["Zn", "4a", 0, 0.4057, 0.1552], ["Sb", "4a", 0, 0.4266, 0.7979], ["As", "4a", 0, 0.1714, 0.7247]], "relaxed_in": "r²SCAN+rVV10", "before_relaxation": {"source": "a calculated one from the Open Quantum Materials Database", "space_group": "Cmc2_1", "cell": {"a": 4.433, "b": 16.236, "c": 7.864}, "sites": [["Sr", "4a", 0, 0.037, 0], ["Ca", "4a", 0, 0.2175, 0.3653], ["Zn", "4a", 0, 0.4054, 0.1581], ["Sb", "4a", 0, 0.4249, 0.7957], ["As", "4a", 0, 0.1715, 0.729]]}}, "values": {"formation_energy_eV_per_atom": -1.027, "energy_above_hull_meV_per_atom": 73, "cohesive_energy_eV_per_atom": 3.37, "band_gap_eV": 0.67, "gap_is_direct": true, "least_direct_gap_eV": 0.67, "density_g_per_cm3": 4.7, "volume_Å3_per_atom": 27.57, "magnetic_order": "none", "formation_energy_with_spin_orbit_eV_per_atom": -1.027, "band_gap_with_spin_orbit_eV": 0.56, "least_direct_gap_with_spin_orbit_eV": 0.56, "dimensions_of_bonding": 3, "is_polar": true, "nearest_neighbours_Å": {"Zn–As": 2.57, "Zn–Sb": 2.83, "Ca–As": 2.94, "Sr–As": 3.03}, "neighbours": {"Sr": "1 As at 3.03 Å, 4 Sb at 3.25 Å and 2 Zn at 3.29 Å [1 more As at 3.80 Å]", "Ca": "3 As (1 at 2.94 and 2 at 3.02 Å) and 2 Sb at 3.22 Å [CaAs₃, with angles of 93 and 120°]", "Zn": "2 As at 2.57 Å (117° apart), 2 Sb at 2.83 and 2.91 Å and 2 Sr at 3.29 Å", "Sb": "2 Zn at 2.83 and 2.91 Å (119° apart), 2 Ca at 3.22 Å and 4 Sr at 3.25 Å", "As": "2 Zn at 2.57 Å (117° apart), 3 Ca (1 at 2.94 and 2 at 3.02 Å) and 1 Sr at 3.03 Å"}, "shortest_distances_of_other_pairs_Å": {"Ca–Zn": 3.43}, "lowest_mixture_of_other_formulas": [{"formula": "SrCaZnAs2", "space_group": "Cmc2_1", "share_of_atoms": 0.5, "formation_energy_eV_per_atom": -1.191, "structure_is_by_analogy": true}, {"formula": "SrCaZnSb2", "space_group": "Cmc2_1", "share_of_atoms": 0.5, "formation_energy_eV_per_atom": -1.009, "structure_is_from": "OQMD"}], "energy_above_that_mixture_meV_per_atom": 73}, "notes_on_the_results": {"notes": ["With a gap as narrow as this crystal's, r²SCAN+rVV10 can put the wrong valley lowest, as it does in Ge.", "Through its 3 As, Ca shares corners with 6 Ca (Ca–As–Ca 93 to 102°). That count leaves out Sr, Zn and Sb.", "The formation energy is relative to fcc Sr (ferromagnetic in r²SCAN+rVV10, unlike the real metal; the moments lower that metal by about 8 meV per Sr atom), fcc Ca, hcp Zn, rhombohedral Sb and grey As.", "No moments survive from a start with parallel spins.", "The band gap is direct, at Γ."], "on_the_method": {"known_error": "On compounds with a large volume per atom in our tests, it missed measured formation enthalpies by 0.06 eV per atom and volumes by 1.7% on average. Its competing phases and elements may have used any of our builds. Put on one zero, their energies agreed within 0.13 meV per atom in nine of ten, but about one magnetic run in fifty ended in another state."}}, "run_times": {"relaxation_and_ground_state": ["The learned potential PET-MAD, first guess at the structure, which DFT may not use (10 atoms): 13 s on 4 vCPUs (Intel Xeon).", "r²SCAN+rVV10 single point, 4 runs (10 atoms): from 15 s (48 k-points) to 38 s (192 k-points) on 4 vCPUs (Intel Xeon), summing to 1.9 min.", "r²SCAN+rVV10 relaxation (10 atoms, 80 k-points, 5 steps): 23 s on 16 vCPUs (Intel Xeon).", "r²SCAN+rVV10 single point with band energies (10 atoms, 80 k-points, bands at 83 k-points): 27 s on 16 vCPUs (Intel Xeon).", "r²SCAN+rVV10 single point with band energies (10 atoms, 80 k-points, bands at 4 k-points): 28 s on 4 vCPUs (Intel Xeon).", "r²SCAN+rVV10+SOC single point with band energies, 2 runs (10 atoms, 48 k-points): 18 s (bands at 10 k-points) and 38 s (with a search for the band edges over many further k-points) on 16 vCPUs (Intel Xeon).", "Together these used 39 vCPU-minutes."]}}